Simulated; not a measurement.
{"formula": "Ca2Nb2O7", "space_group": "Fd-3m", "property": "Seebeck coefficient against doping and temperature", "of": {"carriers": "electrons"}, "method": {"name": "Boltzmann equation at a constant relaxation time, on r²SCAN's bands with spin–orbit coupling", "program": "The DFT code and BoltzTraP2 26.3.1"}, "notes": ["BoltzTraP2 interpolated the bands from 27 k-points that symmetry leaves distinct, and misses further points near the edges by about 2 meV.", "Each mass is that of one parabolic band with as many electrons and the same conductivity or Seebeck coefficient.", "While one sign of carrier conducts, the coefficient depends on how the relaxation time changes with energy, and not on its length. The second set of values has scattering in proportion to the density of states, which in doped crystals missed measurements by more, nearly always falling short, and sometimes had the wrong sign.", "Doping only moves the Fermi level in the static crystal's bands, which is crude at 10²¹ per cm³. Phonon drag and polarons are left out, and whether the crystal can be so doped or so heated isn't calculated.", "The remaining notes are on the crystal's structure and ground state.", "A real form can lie above another if it is made at high pressure or temperature. DFT can also misrank two forms, as r²SCAN puts rutile above anatase, and hcp Co above bcc.", "The gap in r²SCAN is typically 20 to 30% too narrow, by our tests."], "caution": "Some of these results are doubtful; see the notes after them.", "structure": {"origin_choice": 2, "cell": {"a": 10.435}, "sites": [["Ca", "16c", 0, 0, 0], ["Nb", "16d", 0.5, 0.5, 0.5], ["O", "8a", 0.125, 0.125, 0.125], ["O", "48f", 0.4325, 0.125, 0.125]], "relaxed_in": "r²SCAN", "starting_structure": "a calculated one from the Materials Project"}, "values": {"net_doping_per_cm3": [1e+18, 1e+19, 1e+20, 1e+21], "seebeck_coefficient_microvolt_per_K": {"300 K": [-510, -314, -140, -59], "600 K": [-629, -432, -245, -114], "900 K": [-720, -522, -328, -164]}, "seebeck_coefficient_with_scattering_by_density_of_states_microvolt_per_K": {"300 K": [-447, -252, -83, 25], "600 K": [-546, -349, -159, -6], "900 K": [-623, -425, -230, -55]}, "conductivity_over_relaxation_time_1e18_per_ohm_m_s": {"300 K": [0.035, 0.34, 3.1, 19], "600 K": [0.025, 0.24, 2.3, 14], "900 K": [0.015, 0.15, 1.4, 11]}, "fermi_level_above_the_conduction_band_bottom_eV": {"300 K": [-0.09, -0.03, 0.05, 0.21], "600 K": [-0.25, -0.13, 0.0, 0.16], "900 K": [-0.46, -0.28, -0.1, 0.1]}, "conductivity_mass_in_electron_masses": {"300 K": [0.81, 0.82, 0.9, 1.5], "600 K": [1.1, 1.2, 1.2, 2.0], "900 K": [1.9, 1.9, 2.0, 2.7]}, "seebeck_mass_in_electron_masses": {"300 K": [1.1, 1.1, 1.2, 2.0], "600 K": [1.4, 1.4, 1.5, 2.1], "900 K": [1.9, 1.9, 2.0, 2.3]}, "highest_power_factor_over_relaxation_time_1e10_W_per_m_K2_s": {"300 K": 6.4, "600 K": 19, "900 K": 29}, "doping_at_that_power_factor_per_cm3": {"300 K": 1e+21, "600 K": 8e+20, "900 K": 1e+21}, "seebeck_coefficient_at_that_power_factor_microvolt_per_K": {"300 K": -59, "600 K": -122, "900 K": -164}, "with_a_coefficient_of_at_least_100_microvolt_per_K": {"highest_power_factor_over_relaxation_time_1e10_W_per_m_K2_s": {"300 K": 6.2}, "doping_at_that_power_factor_per_cm3": {"300 K": 1e+20}, "seebeck_coefficient_at_that_power_factor_microvolt_per_K": {"300 K": -135}}, "gap_of_these_bands_eV": 1.97}, "ground_state": {"method": "r²SCAN", "program": "dft", "energy_above_hull_meV_per_atom": 40, "magnetic_order": "none"}, "notes_on_the_results": {"notes": ["The bands have a gap of 1.97 eV, against a gap of 1.98 eV without spin–orbit coupling.", "Within 0.3 eV of their bottom, the conduction bands have minima at Γ (one valley, shared by 2 bands) and at Γ (one valley, 0.21 eV higher).", "The highest power factor is sought among the dopings of 10¹⁷ to 10²¹ per cm³ that give the coefficient the carriers' own sign, and leave the Fermi level within 0.5 eV of the gap. At 300 and 900 K it is still rising at one of those limits. At 300 K its coefficient is under 100 μV/K in size, so the carriers' own conduction of heat would leave a poor thermoelectric.", "The remaining notes are on the crystal's structure and ground state.", "The crystal lies 40 meV per atom above another structure of this formula, in space group Pna2_1."], "on_the_method": {"known_error": "In our only tests with gaps over 1 eV in r²SCAN, on three oxides and TiCoSb, whose gaps reach 2.2 eV, it fell short of all 14 measured coefficients, typically by a third."}}, "run_times": {"this_property": ["r²SCAN+SOC single point with band energies, 3 runs (22 atoms, 3×3×3 k-mesh): from 8 s (bands at 7 k-points) to 25 s (bands at 34 k-points) on 16 vCPUs (AMD EPYC), summing to 46 s.", "BoltzTraP2, band interpolation and Boltzmann transport (22 atoms, 14 bands, 27 irreducible k-points): 5 s on 4 vCPUs (AMD EPYC).", "BoltzTraP2, band interpolation and search for valleys (22 atoms, 14 bands, 27 irreducible k-points): 3 s on 4 vCPUs (AMD EPYC).", "Together these used 13 vCPU-minutes."]}}